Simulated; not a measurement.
{"formula": "Mg8Mn3O11", "space_group": "R-3m", "property": "dielectric response", "method": {"name": "r²SCAN+U (U = 1.7 eV on Mn) finite displacements for the vibrations and the Born charges, by forces and Berry phases, and HSE06 perturbation theory for the electronic permittivity, at 0 K, in its magnetic order and averaged over that order's domains", "program": "dft", "known_error": "In our tests of this method on magnetic insulators in which HSE06 gave a value, most of them with a U, the electronic permittivity was typically 5% from the measured one (12 crystals, whose mean errors reached 10%), and the static one typically 7% (15, many measured at room temperature, whose mean errors reached 21%)."}, "notes": ["Perturbation theory here doesn't take r²SCAN with spin, so the electronic permittivity is HSE06's, on the same structure.", "The indices and the reflectance, at normal incidence, hold well below the gap and above the vibrations, and the polarisability is by Clausius and Mossotti's relation. A single permittivity is a mean over directions, and the single index and the reflectance follow from the mean electronic permittivity. The principal indices are listed lowest first, and the birefringence is their spread.", "Tensors have x along a and y in the plane of a and b, and a Born tensor is that of the atom at its site's listed position, with a row for each direction of the field. An element's sites are numbered in the structure's order.", "The listed frequencies are harmonic, at Γ and transverse, with each degenerate set given once. Stability away from Γ wasn't calculated.", "The remaining notes are on the crystal's structure and ground state.", "A non-collinear magnetic order, of which none was calculated, may be lower.", "In our tests on oxides of divalent Mn or Ni, the gap in r²SCAN with a U was mostly too narrow, by up to 1.8 eV.", "r²SCAN+U can choose the wrong magnetic order, or give one to a crystal that really has none."], "structure": {"cell": {"a": 3.013, "c": 81.915}, "sites": [["Mg", "6c", 0, 0, 0.1814], ["Mg", "6c", 0, 0, 0.2728], ["Mg", "6c", 0, 0, 0.3643], ["Mg", "6c", 0, 0, 0.4557], ["Mn", "3a", 0, 0, 0], ["Mn", "6c", 0, 0, 0.0914], ["O", "3b", 0, 0, 0.5], ["O", "6c", 0, 0, 0.0457], ["O", "6c", 0, 0, 0.1372], ["O", "6c", 0, 0, 0.2254], ["O", "6c", 0, 0, 0.3168], ["O", "6c", 0, 0, 0.4083]], "relaxed_in": "r²SCAN+U (U = 1.7 eV on Mn)", "starting_structure": "a calculated one from the Materials Project"}, "values": {"static_permittivity": 12.5, "electronic_permittivity": 3.38, "ionic_permittivity": 9.13, "refractive_index": 1.84, "principal_refractive_indices": [1.827, 1.844, 1.844], "birefringence": 0.017, "reflectance_below_the_gap": 0.087, "electronic_polarisability_Å3_per_formula_unit": 22.7, "static_permittivity_tensor": [[12.7, 0, 0], [0, 12.7, 0], [0, 0, 12.2]], "electronic_permittivity_tensor": [[3.4, 0, 0], [0, 3.4, 0], [0, 0, 3.34]], "born_charges_e": [{"site": "Mg1", "mean": 2.07, "tensor": [[1.99, 0, 0], [0, 1.99, 0], [0, 0, 2.23]]}, {"site": "Mg2", "mean": 2.06, "tensor": [[2.0, 0, 0], [0, 2.0, 0], [0, 0, 2.19]]}, {"site": "Mg3", "mean": 2.06, "tensor": [[2.0, 0, 0], [0, 2.0, 0], [0, 0, 2.19]]}, {"site": "Mg4", "mean": 2.06, "tensor": [[2.0, 0, 0], [0, 2.0, 0], [0, 0, 2.19]]}, {"site": "Mn1", "mean": 2.19, "tensor": [[2.34, 0, 0], [0, 2.34, 0], [0, 0, 1.89]]}, {"site": "Mn2", "mean": 2.19, "tensor": [[2.34, 0, 0], [0, 2.34, 0], [0, 0, 1.89]]}, {"site": "O1", "mean": -2.07, "tensor": [[-1.99, 0, 0], [0, -1.99, 0], [0, 0, -2.24]]}, {"site": "O2", "mean": -2.07, "tensor": [[-2.0, 0, 0], [0, -2.0, 0], [0, 0, -2.21]]}, {"site": "O3", "mean": -2.07, "tensor": [[-2.0, 0, 0], [0, -2.0, 0], [0, 0, -2.22]]}, {"site": "O4", "mean": -2.12, "tensor": [[-2.17, 0, 0], [0, -2.17, 0], [0, 0, -2.03]]}, {"site": "O5", "mean": -2.12, "tensor": [[-2.17, 0, 0], [0, -2.17, 0], [0, 0, -2.03]]}, {"site": "O6", "mean": -2.12, "tensor": [[-2.17, 0, 0], [0, -2.17, 0], [0, 0, -2.03]]}], "infrared_active_frequencies_cm-1": [59, 107, 113, 149, 199, 203, 214, 298, 330, 337, 347, 356, 365, 374, 377, 404, 449, 566, 588, 638, 652, 689], "permittivity_that_each_adds": [0.0, 0.04, 0.0, 0.71, 0.25, 0.01, 0.01, 0.52, 1.27, 0.27, 0.0, 1.99, 0.24, 1.94, 1.46, 0.4, 0.0, 0.0, 0.02, 0.0, 0.0, 0.0], "other_optical_frequencies_cm-1": [58, 108, 117, 154, 208, 233, 246, 309, 332, 341, 350, 374, 375, 420, 483, 565, 611, 635, 677, 681], "highest_polar_longitudinal_frequency_cm-1": 697}, "ground_state": {"method": "r²SCAN+U", "program": "dft", "energy_above_hull_meV_per_atom": 14, "magnetic_order": "antiferromagnetic"}, "notes_on_the_results": {"notes": ["Of the 9.13 that the ions add to the mean permittivity, 1.99 comes from the vibration at 356 cm⁻¹ (kinetic energy 57% O and 41% Mg), 1.94 from that at 374 cm⁻¹ (64% O and 36% Mg) and 1.46 from that at 377 cm⁻¹ (62% O and 38% Mg). The lowest vibration that adds 0.1 or more is at 149 cm⁻¹ (53% Mn, 30% Mg and 17% O), and adds 0.71. The polar vibrations' mean frequency, weighted by what each adds and taken over inverse squares, is 297 cm⁻¹. That leaves out those under 149 cm⁻¹, which together add only 0.05.", "The lowest optical vibration's kinetic energy is 43% Mn, 28% Mg and 28% O, and the highest one's 60% O and 40% Mg.", "The structure's symmetry forbids piezoelectricity.", "For comparison, the crystal was relaxed again and calculated wholly in PBEsol, with a U of 3.9 eV on Mn. Its volume there is 0.6% larger. Its gap on the k-mesh is then 2.76 eV. That gives a mean electronic permittivity of 3.72 and a static one of 13.3, with the lowest vibration at 57 cm⁻¹. That relaxation, and any run in PBEsol with phonons or Berry phases, count in this record's times, but not in its values."]}, "run_times": {"this_property": ["r²SCAN+U finite-difference Γ-point phonons with their ground state (44 atoms, 64 k-points, spin-polarised): 24 min on 16 vCPUs (AMD EPYC).", "r²SCAN+U single point with Berry-phase polarisation, 16 runs (44 atoms, 320 k-points, spin-polarised): 2.2 to 7.4 min each on 16 vCPUs, summing to 61 min.", "r²SCAN+U single point with Berry-phase polarisation, 13 runs (44 atoms, 320 k-points, spin-polarised): 2.5 to 5.2 min each on 32 vCPUs, summing to 48 min.", "r²SCAN+U single point with Berry-phase polarisation, 16 runs (44 atoms, 320 k-points, spin-polarised): 9 to 16 s each on one H100 GPU, summing to 3.4 min.", "HSE06 single point (44 atoms, 15 k-points, spin-polarised): 52 s on 16 vCPUs (AMD EPYC).", "HSE06 DFPT permittivity and Born charges with their ground state (44 atoms, 15 k-points, further k-points of its own for the field's response, spin-polarised): 17 min on 32 vCPUs (Intel Xeon).", "PBEsol+U single point, 2 runs (44 atoms, spin-polarised): 45 s (64 k-points) and 81 s (120 k-points) on 4 vCPUs (Intel Xeon 6975P-C).", "PBEsol+U relaxation (44 atoms, 64 k-points, spin-polarised, 6 steps): 23 s on 16 vCPUs (AMD EPYC).", "PBEsol+U single point with band energies (44 atoms, 120 k-points, bands at 58 k-points, spin-polarised): 8.6 min on 4 vCPUs (AMD EPYC 7R43).", "PBEsol+U single point with band energies (44 atoms, 120 k-points, bands at 21 k-points, spin-polarised): 36 s on 16 vCPUs (AMD EPYC).", "PBEsol+U DFPT Γ-point phonons, permittivity and Born charges with their ground state (44 atoms, 75 k-points, further k-points of its own for the field's response, spin-polarised): 18 s on one H100 GPU.", "Together these used 59 vCPU-hours and 3.7 min of an H100."]}}